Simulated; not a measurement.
{"formula": "Ag3PSe4", "space_group": "P-43n", "property": "Bader charges", "method": {"name": "r²SCAN, with Bader's analysis of the density", "program": "our DFT code", "known_error": "In our tests on over 100 crystals, our DFT code's and VASP's mean charges of an element differed by 0.01 e in the median, and by about 0.3 e at most, in perchlorates, where our DFT code's match a calculation with all the electrons."}, "notes": ["A Bader charge is not an oxidation state: in a salt it's usually smaller, and in an alloy it also counts how the atoms share the space.", "Our own script averages the atoms' charges, and gives any maximum of the density on a bond between two like atoms of a non-metal or metalloid to those atoms.", "The remaining notes are on the crystal's structure and ground state.", "r²SCAN puts Cu's and Ag's filled d levels too high, so such a compound's gap is typically 0.6 to 1.1 eV too narrow, and can close."], "values": {"mean_charges_e": {"Ag": 0.37, "P": 0.5, "Se": -0.41}, "mean_basin_volumes_Å3": {"Ag": 22.8, "P": 15.0, "Se": 27.0}}, "structure": {"cell": {"a": 7.259}, "sites": [["Ag", "6c", 0.25, 0.5, 0], ["P", "2a", 0, 0, 0], ["Se", "8e", 0.1773, 0.1773, 0.1773]], "relaxed_in": "r²SCAN", "starting_structure": "a calculated one from the Open Quantum Materials Database"}, "ground_state": {"method": "r²SCAN", "program": "our DFT code", "energy_above_hull_meV_per_atom": 31, "magnetic_order": "none"}, "notes_on_the_results": {"notes": ["The remaining notes are on the crystal's structure and ground state.", "Another structure of this formula, one from the Materials Project in space group Pmn2_1, lies 28 meV per atom below the crystal."]}, "run_times": {"this_property": ["Our DFT code, r²SCAN single point with Bader charges (16 atoms, 5×5×5 k-mesh): 32 s on 4 vCPUs (AMD EPYC)."]}}